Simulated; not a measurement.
{"formula": "K3Ag(SCN)4", "space_group": "P2_1/c", "property": "Bader charges", "method": {"name": "r²SCAN, with Bader's analysis of the density", "program": "our DFT code", "known_error": "In our tests on over 100 crystals, our DFT code's and VASP's mean charges of an element differed by 0.01 e in the median, and by about 0.3 e at most, in perchlorates, where our DFT code's match a calculation with all the electrons."}, "notes": ["Sites are numbered by element in the order of the structure's list, and are given only where an element's atoms differ by 0.05 e or more.", "A Bader charge is not an oxidation state: in a salt it's usually smaller, and in an alloy it also counts how the atoms share the space.", "Our own script averages the atoms' charges, and gives any maximum of the density on a bond between two like atoms of a non-metal or metalloid to those atoms.", "The remaining notes are on the crystal's structure and ground state.", "r²SCAN puts Cu's and Ag's filled d levels too high, so such a compound's gap is typically 0.6 to 1.1 eV too narrow, and can close."], "structure": {"cell": {"a": 14.398, "b": 12.788, "c": 7.824, "beta": 103.27}, "sites": [["K", "4e", 0.0199, 0.243, 0.0922], ["K", "4e", 0.1974, 0.0091, 0.8444], ["K", "4e", 0.4744, 0.7473, 0.9665], ["Ag", "4e", 0.277, 0.5136, 0.8666], ["C", "4e", 0.0404, 0.5285, 0.7596], ["C", "4e", 0.1889, 0.748, 0.6955], ["C", "4e", 0.2754, 0.226, 0.2091], ["C", "4e", 0.4426, 0.0314, 0.7334], ["N", "4e", 0.0122, 0.0868, 0.8303], ["N", "4e", 0.1266, 0.6973, 0.2149], ["N", "4e", 0.2195, 0.2072, 0.707], ["N", "4e", 0.493, 0.1032, 0.7766], ["S", "4e", 0.1122, 0.0543, 0.386], ["S", "4e", 0.2773, 0.6737, 0.667], ["S", "4e", 0.3537, 0.1315, 0.2119], ["S", "4e", 0.3726, 0.5706, 0.1761]], "relaxed_in": "r²SCAN", "starting_structure": "a measured one from the Crystallography Open Database"}, "values": {"mean_charges_e": {"K": 0.87, "Ag": 0.44, "C": 0.56, "N": -1.41, "S": 0.09}, "charges_of_unlike_sites_e": {"S1": 0.12, "S2": 0.1, "S3": 0.07, "S4": 0.07}, "mean_basin_volumes_Å3": {"K": 21.6, "Ag": 23.7, "C": 12.0, "N": 22.8, "S": 29.8}}, "ground_state": {"method": "r²SCAN", "program": "our DFT code", "energy_above_hull_meV_per_atom": 108, "magnetic_order": "none"}, "run_times": {"this_property": ["Our DFT code, r²SCAN single point with Bader charges (64 atoms, 36 k-points): 58 s on 16 vCPUs (AMD EPYC)."]}}